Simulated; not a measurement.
{"formula": "YbB6", "space_group": "Pm-3m", "property": "sound speeds, the Debye temperature, and rough estimates of the thermal conductivity", "method": {"name": "Christoffel's equation for sound, starting from the crystal as relaxed in r²SCAN+D3", "program": "dft", "run_in": "r²SCAN+D3", "by_quantity": ["Debye temperature, longitudinal speed of sound, transverse speed of sound: r²SCAN+D3, from the elastic constants"], "in_general": "The elastic constants, from strained cells in the ground state's own method, give the speeds and the Debye temperature. Cahill's model gives the conductivity of a glass, and Slack's formula a rough one for the crystal, with no scattering calculated and the anharmonicity guessed from Poisson's ratio. In our test on 51 measured crystals, with r²SCAN's elastic constants, Slack's was typically off by a factor of 2.6, either way. The ground state's own program gives the stresses. Our own scripts fit the elastic constants to them, and apply the published formulas."}, "values": {"longitudinal_sound_speed_of_a_polycrystal_in_km/s": 7.04, "shear_sound_speed_of_a_polycrystal_in_km/s": 3.98, "Debye_mean_of_the_sound_speeds_in_km/s": 4.05, "highest_sound_speed_in_any_direction_in_km/s": 9.1, "lowest_sound_speed_in_any_direction_in_km/s": 2.72, "acoustic_impedance_of_a_polycrystal_in_MRayl": 40.5, "Debye_temperature_from_the_elastic_constants_in_K": 564, "least_lattice_thermal_conductivity_at_300_K_by_Cahill's_model_in_W/(m_K)": 1.42, "lattice_thermal_conductivity_at_300_K_by_Slack's_formula_in_W/(m_K)": null}, "structure": {"cell": {"a": 4.095}, "sites": [["Yb", "1a", 0, 0, 0], ["B", "6f", 0.2004, 0.5, 0.5]], "relaxed_in": "r²SCAN+D3", "starting_structure": "a calculated one from the Materials Project"}, "notes_on_the_results": {"notes": ["Sound, from the elastic constants by the DFT code's r²SCAN+D3: in a polycrystal 7.04 km/s lengthwise and 3.98 in shear, from a bulk modulus of 164 GPa, a shear modulus of 91.2 GPa and a density of 5.75 g/cm³. Its acoustic impedance is 40.5 MRayl.", "The three waves' speeds in km/s are 9.10, 2.72 and 2.72 along a. Over all directions they range from 2.72 to 9.10.", "Debye temperature: 564 K, from a mean speed of 4.05 km/s, which is over the single crystal's directions and weights the slowest waves most.", "Cahill's model gives 1.42 W/(m K) at 300 K for the conductivity that its lattice would have as a glass, which is roughly the least that it could have.", "In r²SCAN+D3 it is a metal, whose electrons carry and scatter heat, so Slack's estimate is left out."]}, "run_times": {"this_calculation": ["r²SCAN+D3 relaxation in a fixed cell for the elastic constants, 2 runs (7 atoms, 17×17×17 k-mesh, 5 steps): 34 to 47 s each on 16 vCPUs (AMD EPYC)."]}}